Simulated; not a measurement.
{"property": "formation energy and charge levels of a defect in a 2D semiconductor or insulator", "host": "monolayer MoSe₂ (2H)", "formula": "MoSe2", "defect": "In on a site of Mo", "symbol": "In_Mo", "series": ["Atoms on a site of Mo, in monolayer MoSe₂, with what is put in changing", "Monolayers with In on the site of a cation, with the host changing"], "method": "Plane-wave PAW DFT in our DFT code, on a free-standing monolayer that repeats only in its plane, with no symmetry and no vibrations. r²SCAN+rVV10 made 66 rough relaxations in a cell of 48 sites at one k-point, from different sites, remade bonds, random moves and net spins, and from the lowest neutral shapes among 120 relaxations in the learned potential PET-MAD and in another. r²SCAN+rVV10 relaxed the lowest few at each charge in the main cell of 108 sites at Γ, and HSE06, which has no dispersion here, relaxed the lowest few of those, and each charge's shape at the next. r²SCAN+rVV10 also tried HSE06's lowest. rev-vdW-DF2 relaxed only r²SCAN+rVV10's lowest, or failing that HSE06's. Each of these three functionals has its own lattice, which is held. Forces were brought under 0.025 eV/Å. The charges from −2 to +2 were tried. The screened hybrid is a single point on HSE06's structure. It is r²SCAN with a share of exact exchange that follows the sheet's calculated screening, from 6% at short range to 100% at long range. Spin–orbit coupling is only in the values that name it, which are single points with any moment along the normal. Each listed charge's lowest state in the main cell was tested by our DFT code's search for lower electronic states. A charged cell is corrected to a lone defect by our own form of the dielectric-slab correction (after Komsa and others, Phys. Rev. X 4, 031044), with r²SCAN+rVV10's static polarisabilities and the far atoms' potentials.", "lab_check_and_known_error": "This kind missed its lab check for levels, sites and ionisation energies, and passed it for the type of doping. The levels were measured by tunnelling in Mo and W dichalcogenides on substrates, while these sheets are free, and are themselves uncertain by 0.1 to 0.35 eV. With spin–orbit shifts added, HSE06's one-electron levels missed 21 measured depths by 0.30 eV on average (14% of the gap, against a mark of 10%), mostly by being shallower, and ordered 87% of clearly different pairs rightly. Its charge transition levels missed 12 by 0.29 eV (15%), the screened hybrid's by 0.27 (14%), and both ordered only 55% rightly. HSE06 had the measured type of doping in 24 of 26 cases, and the site, shape or spin in 10 of 14, some of them measured on thicker crystals, and two hosts' ionisation energies missed by 3% on average. Before doubtful measurements were set aside those were 25 of 29, 10 of 15 and, for three hosts, 6%. No formation energy was checked against a measurement. In r²SCAN+rVV10, and mostly in Mo and W dichalcogenides, a cell about twice as large moved formation energies and levels by 0.02 eV on average (under 1% of the mean energy or gap), though a shallow carrier's can move by 0.2. In that functional VASP repeated 49 formation energies to 0.02 eV on average (0.7% of their mean size), and 99 levels to under 0.01 eV (0.3% of the gap). In 59 cases from across this kind, a search with three times the starts found an HSE06 state that was over 0.1 eV lower (4% of a typical gap) at 10 of 195 charges, by up to 0.85 eV, though at none in a Mo or W dichalcogenide.", "definitions": "A defect counts as named while its guests stay near their sites and no other atom leaves its own by most of a bond. Other defects of the same atoms, such as swaps, weren't searched in full. Charge transition levels are thermodynamic, between the lowest shapes and spins found at each charge, and include the weakly screened energy of charging a sheet in vacuum. Of the band gaps, only the screened hybrid's and G₀W₀'s have that energy too, so a level just beyond another method's edge (a negative depth) can be inside a free sheet's gap. The screened hybrid's depths can be a few tenths of an eV too large, as its gap is mostly wider than G₀W₀'s and lacks spin–orbit coupling. A substrate or a dielectric would narrow the gap, and make donors and acceptors shallower. A carrier spreads over the cell if its mean weight on the outer half of the atoms is over 60% of that on all. A charge that is only such a carrier isn't counted, and a method that doesn't hold a charge has no value for its levels. A defect that is positive at mid-gap acts as a donor, and one that is negative as an acceptor, while a neutral one may still be a deep trap. There two charges are given where a level lies within 0.1 eV, and a neutral defect's spread carrier counts as given up. The screening length is 2π times the in-plane polarisability. One-electron levels are Kohn–Sham eigenvalues above that method's valence band, aligned by the far atoms with no charge correction. They're among the ten bands on either side of the last filled one, less those that spread over the cell. Without spin or spin–orbit coupling each holds two electrons. HSE06's solid reservoirs have r²SCAN+rVV10's cells, which are scaled to its own minimum unless they hold layers, chains or molecules. In a limit that is rich in one of the host's elements, the monolayer sets the other's, and no further compound is considered. A method in which the monolayer is unstable against its elements has no such limits. Heights count from the bent sheet, and nearest atoms are in Å from the defect's middle, with z along the normal. Moments are Hirshfeld's. A small v is a vacancy.", "notes": ["In_Mo(+1) has another spin within 0.05 eV in HSE06, so its spin is undecided.", "In_Mo(0) has another spin within 0.05 eV in HSE06, so its spin is undecided.", "In_Mo(-1) has another spin within 0.05 eV in HSE06, so its spin is undecided.", "In_Mo(-1) has opposed moments in HSE06, which favours them, so it may be a broken-symmetry stand-in for the true spin state. Its largest moment is 0.5 μB there, and 0.5 in r²SCAN+rVV10.", "In_Mo(-2) has opposed moments in HSE06, which favours them, so it may be a broken-symmetry stand-in for the true spin state. Its largest moment is 0.6 μB there, and 0.5 in r²SCAN+rVV10.", "In r²SCAN+rVV10 the level to the charge +2 lies well inside the valence band, and isn't listed.", "In HSE06 the charge +1 is stable over less than 0.15 eV, which is within the method's error.", "In HSE06 the charge -2 is stable over less than 0.15 eV, which is within the method's error."], "host_values": {"lattice_constants_Å": {"HSE06": [3.281], "r²SCAN+rVV10": [3.304], "rev-vdW-DF2": [3.304]}, "bonds_in_HSE06_Å": {"Mo–Se": [2.51]}, "band_gap_eV": {"HSE06": 1.98, "screened hybrid": 2.44, "r²SCAN+rVV10": 1.57, "rev-vdW-DF2": 1.49, "r²SCAN+rVV10 with spin–orbit coupling": 1.46, "G₀W₀ from r²SCAN, on HSE06's structure": 2.18}, "valence_band_from_the_vacuum_eV": {"HSE06": -5.72, "screened hybrid": -5.99, "r²SCAN+rVV10": -5.58, "rev-vdW-DF2": -5.53, "r²SCAN+rVV10 with spin–orbit coupling": -5.48}, "static_screening_length_in_r²SCAN+rVV10_Å": 49.5, "carriers_trapped_by_the_perfect_sheet": {"about": "In the same cells and methods, the sheet with no defect was searched for a pair of holes or of electrons that traps itself, from joined atoms and broken bonds, and in HSE06 for a single carrier, from a few distortions. A positive depth means that they are lower trapped than in the band, and a negative one that the state is metastable. No barrier to trapping was calculated, and none of this was checked against a measurement.", "states": [{"carriers": "an electron", "structure_in_HSE06": "No bond is made or broken. The largest moment is 0.53 μB, on Mo.", "transition": "(0/-1)", "below_the_conduction_band_eV": {"HSE06": -0.29, "screened hybrid": -0.07}}]}, "formation_energy_eV_per_formula_unit": {"HSE06": -2.31, "r²SCAN+rVV10": -2.05, "rev-vdW-DF2": -1.85}}, "formation_energy_when_neutral_eV": {"from solid In (I4/mmm) and bcc Mo": {"HSE06": 4.5, "r²SCAN+rVV10": 4.06, "rev-vdW-DF2": 4.38}, "on the two limits": "They are lower bounds, since a guest's own compounds with the host's elements may form first, which can raise them by several eV.", "Mo-rich, with In from solid In (I4/mmm)": {"HSE06": 4.5, "r²SCAN+rVV10": 4.06, "rev-vdW-DF2": 4.38}, "Se-rich, with In from solid In (I4/mmm)": {"HSE06": 2.19, "r²SCAN+rVV10": 2.01, "rev-vdW-DF2": 2.53}}, "charge_with_the_Fermi_level_at_mid_gap": {"HSE06": "0", "screened hybrid": "0", "r²SCAN+rVV10": "0", "rev-vdW-DF2": "0"}, "charges_stable_within_the_gap": {"HSE06": [1, 0, -1, -2], "screened hybrid": [1, 0, -1, -2]}, "charge_transition_levels": [{"transition": "(+1/0)", "from_the_vacuum_eV": {"HSE06": -5.7, "screened hybrid": -5.7, "r²SCAN+rVV10": -5.69, "rev-vdW-DF2": -5.61, "r²SCAN+rVV10 with spin–orbit coupling": -5.67}, "above_the_valence_band_eV": {"HSE06": 0.03, "screened hybrid": 0.29, "r²SCAN+rVV10": -0.11, "rev-vdW-DF2": -0.07, "r²SCAN+rVV10 with spin–orbit coupling": -0.19}, "below_the_conduction_band_eV": {"HSE06": 1.95, "screened hybrid": 2.15, "r²SCAN+rVV10": 1.68, "rev-vdW-DF2": 1.57, "r²SCAN+rVV10 with spin–orbit coupling": 1.65}}, {"transition": "(0/-1)", "from_the_vacuum_eV": {"HSE06": -4.52, "screened hybrid": -4.52, "r²SCAN+rVV10": -4.56, "rev-vdW-DF2": -4.65, "r²SCAN+rVV10 with spin–orbit coupling": -4.56}, "above_the_valence_band_eV": {"HSE06": 1.21, "screened hybrid": 1.47, "r²SCAN+rVV10": 1.02, "rev-vdW-DF2": 0.89, "r²SCAN+rVV10 with spin–orbit coupling": 0.92}, "below_the_conduction_band_eV": {"HSE06": 0.77, "screened hybrid": 0.97, "r²SCAN+rVV10": 0.55, "rev-vdW-DF2": 0.61, "r²SCAN+rVV10 with spin–orbit coupling": 0.54}}, {"transition": "(-1/-2)", "from_the_vacuum_eV": {"HSE06": -3.75, "screened hybrid": -3.74, "r²SCAN+rVV10": -3.78, "rev-vdW-DF2": -3.85, "r²SCAN+rVV10 with spin–orbit coupling": -3.78}, "above_the_valence_band_eV": {"HSE06": 1.97, "screened hybrid": 2.24, "r²SCAN+rVV10": 1.8, "rev-vdW-DF2": 1.68, "r²SCAN+rVV10 with spin–orbit coupling": 1.7}, "below_the_conduction_band_eV": {"HSE06": 0.0, "screened hybrid": 0.19, "r²SCAN+rVV10": -0.23, "rev-vdW-DF2": -0.19, "r²SCAN+rVV10 with spin–orbit coupling": -0.24}}], "agreement_of_the_methods": "HSE06, r²SCAN+rVV10 and rev-vdW-DF2 agree on the sign of the formation energy from the elements, and span 0.44 eV, or 10% of the largest. HSE06, screened hybrid, r²SCAN+rVV10 and rev-vdW-DF2 agree on its charge at mid-gap. From the vacuum, the 4 functionals' (+1/0) levels span 0.09 eV, or 5% of HSE06's gap. From the vacuum, the 4 functionals' (0/-1) levels span 0.13 eV, or 7% of HSE06's gap. From the vacuum, the 4 functionals' (-1/-2) levels span 0.11 eV, or 6% of HSE06's gap.", "states": [{"charge": 1, "method": "HSE06", "net_spin_μB": 2, "structure": "One In lies on a site of Mo, with 6 Se at 2.68 (×2) and 2.70 (×4) Å and 6 Mo at 3.42 (×4) and 3.44 (×2) Å.", "largest_moments_μB": ["Mo 0.48", "Mo 0.48", "Mo 0.41", "Mo 0.41", "Mo 0.07", "Mo 0.07", "In 0.06"], "Bader_charges_e": ["In +1.17"], "one_electron_levels_in_the_gap_eV": {"HSE06": ["0.01: up, filled, 70% on Mo, 28% on Se", "0.65: up, empty, 67% on Mo, 31% on Se", "1.56: up, empty, 73% on Mo, 26% on Se", "0.72: down, empty, 65% on Mo, 32% on Se", "1.03: down, empty, 67% on Mo, 30% on Se", "1.25: down, empty, 70% on Mo, 26% on Se"], "r²SCAN+rVV10 with spin–orbit coupling": ["0.02: filled", "0.20: empty", "0.31: empty", "0.55: empty", "0.70: empty", "1.11: empty", "1.43: empty"]}, "charge_correction_eV": 0.69, "nearest_atoms": ["In 0.00 0.00 0.00", "Se 1.80 -1.04 1.69", "Se 1.80 -1.04 -1.69", "Se 0.03 2.11 -1.68", "Se -1.82 -1.08 1.68", "Se -1.82 -1.08 -1.69", "Se 0.03 2.11 1.68", "Mo 1.73 -2.94 0.00", "Mo 3.42 -0.03 0.00", "Mo -3.41 -0.09 0.00", "Mo -1.63 3.00 0.00", "Mo -1.73 -2.97 0.00", "Mo 1.71 2.98 0.00"], "next_states_found": [{"higher_by_eV": {"HSE06": 0.01}, "net_spin_μB": 0, "structure": "One In lies on a site of Mo, with 6 Se at 2.68 (×2) and 2.70 (×4) Å and 6 Mo at 3.42 (×4) and 3.44 (×2) Å. Its moments are opposed (a broken-symmetry state), so this isn't a true gap between multiplets."}]}, {"charge": 0, "method": "HSE06", "net_spin_μB": 3, "structure": "One In lies on a site of Mo, with 6 Se at 2.69 Å and 6 Mo at 3.42 Å.", "largest_moments_μB": ["Mo 0.46", "Mo 0.46", "Mo 0.46", "Mo 0.46", "Mo 0.46", "Mo 0.46", "In 0.08"], "Bader_charges_e": ["In +1.19"], "one_electron_levels_in_the_gap_eV": {"HSE06": ["0.05: up, filled, 69% on Mo, 28% on Se", "0.12 (×2): up, filled, 68% on Mo, 31% on Se", "1.51: up, empty, 73% on Mo, 27% on Se", "1.98: up, empty, 57% on Mo, 42% on Se", "1.22 (×2): down, empty, 65% on Mo, 32% on Se", "1.38: down, empty, 72% on Mo, 24% on Se"], "r²SCAN+rVV10 with spin–orbit coupling": ["0.03 (×2): filled", "0.12: filled", "0.68: empty", "0.73: empty", "0.81: empty", "1.11: empty"]}, "nearest_atoms": ["In 0.00 0.00 0.00", "Se 1.81 -1.04 1.69", "Se 1.81 -1.04 -1.69", "Se -1.81 -1.05 -1.69", "Se 0.00 2.09 1.69", "Se 0.00 2.09 -1.69", "Se -1.81 -1.05 1.69", "Mo -3.42 -0.04 0.00", "Mo -1.67 2.98 0.00", "Mo 3.42 -0.04 0.00", "Mo 1.75 -2.94 0.00", "Mo 1.68 2.98 0.00", "Mo -1.74 -2.94 0.00"], "next_states_found": [{"higher_by_eV": {"HSE06": 0.04}, "net_spin_μB": 1, "structure": "One In lies on a site of Mo, with 6 Se at 2.69 Å and 6 Mo at 3.42 Å. Its moments are opposed (a broken-symmetry state), so this isn't a true gap between multiplets."}]}, {"charge": -1, "method": "HSE06", "net_spin_μB": 2, "structure": "One In lies on a site of Mo, with 6 Se at 2.67 (×4) and 2.71 (×2) Å and 6 Mo at 3.40 (×3), 3.42 and 3.46 (×2) Å.", "largest_moments_μB": ["Mo 0.52", "Mo 0.51", "Mo 0.46", "Mo -0.38", "Mo 0.36", "Mo 0.36", "Mo 0.08"], "Bader_charges_e": ["In +1.21"], "one_electron_levels_in_the_gap_eV": {"HSE06": ["0.18: up, filled, 68% on Mo, 29% on Se", "0.22: up, filled, 66% on Mo, 33% on Se", "0.49: up, filled, 67% on Mo, 31% on Se", "1.68: up, empty, 69% on Mo, 30% on Se", "0.53: down, filled, 65% on Mo, 32% on Se", "1.36: down, empty, 67% on Mo, 30% on Se", "1.41: down, empty, 68% on Mo, 29% on Se"], "r²SCAN+rVV10 with spin–orbit coupling": ["0.14: filled", "0.21: filled", "0.46: filled", "0.50: filled", "0.87 (×2): empty", "1.27: empty"]}, "charge_correction_eV": 0.74, "nearest_atoms": ["In 0.00 0.00 0.00", "Se -0.01 2.07 1.69", "Se -0.01 2.07 -1.69", "Se 1.79 -1.05 -1.69", "Se 1.79 -1.05 1.69", "Se -1.83 -1.07 -1.68", "Se -1.83 -1.07 1.68", "Mo 1.69 2.95 0.00", "Mo 3.40 -0.01 0.00", "Mo -1.67 2.97 0.00", "Mo 1.76 -2.94 0.00", "Mo -3.44 -0.06 0.00", "Mo -1.80 -2.96 0.00"], "next_states_found": [{"higher_by_eV": {"HSE06": 0.02}, "net_spin_μB": 0, "structure": "One In lies on a site of Mo, with 6 Se at 2.67 (×4) and 2.71 (×2) Å and 6 Mo at 3.39 (×2), 3.41 (×2) and 3.45 (×2) Å. Its moments are opposed (a broken-symmetry state), so this isn't a true gap between multiplets."}, {"higher_by_eV": {"HSE06": 0.31}, "net_spin_μB": 4, "structure": "One In lies on a site of Mo, with 6 Se at 2.69 Å and 6 Mo at 3.46 Å."}]}, {"charge": -2, "method": "HSE06", "net_spin_μB": 1, "structure": "One In lies on a site of Mo, with 6 Se at 2.64 (×2) and 2.69 (×4) Å and 6 Mo at 3.40 (×2), 3.44 (×2) and 3.47 (×2) Å.", "largest_moments_μB": ["Mo 0.55", "Mo 0.55", "Mo -0.43", "Mo -0.42", "Mo 0.37", "Mo 0.36", "Mo 0.10"], "Bader_charges_e": ["In +1.23"], "one_electron_levels_in_the_gap_eV": {"HSE06": ["0.04: up, filled, 85% on Se, 12% on Mo", "0.07: up, filled, 85% on Se, 11% on Mo", "0.30: up, filled, 64% on Mo, 34% on Se", "0.58 (×2): up, filled, 68% on Mo, 30% on Se", "1.82: up, empty, 61% on Mo, 38% on Se", "0.03: down, filled, 85% on Se, 12% on Mo", "0.08: down, filled, 85% on Se, 11% on Mo", "0.48: down, filled, 65% on Mo, 33% on Se", "0.74: down, filled, 66% on Mo, 31% on Se", "1.54: down, empty, 67% on Mo, 30% on Se"], "r²SCAN+rVV10 with spin–orbit coupling": ["0.04 (×2): filled", "0.29: filled", "0.56 (×2): filled", "0.66 (×2): filled", "0.99: empty", "1.41: empty"]}, "charge_correction_eV": 2.94, "nearest_atoms": ["In 0.00 0.00 0.00", "Se 1.76 -1.01 -1.69", "Se 1.76 -1.01 1.69", "Se -0.02 2.11 1.67", "Se -0.02 2.11 -1.67", "Se -1.83 -1.03 1.67", "Se -1.83 -1.03 -1.67", "Mo 1.70 -2.93 0.00", "Mo 3.40 -0.01 0.00", "Mo -1.76 -2.95 0.00", "Mo 1.68 3.00 0.00", "Mo -1.67 3.04 0.00", "Mo -3.47 -0.08 0.00"], "next_states_found": [{"higher_by_eV": {"HSE06": 0.33}, "net_spin_μB": 3, "structure": "One In lies on a site of Mo, with 6 Se at 2.66 (×4) and 2.72 (×2) Å and 6 Mo at 3.38 (×2), 3.47 (×2) and 3.51 (×2) Å."}]}], "run_times": ["r²SCAN+rVV10 single point in our DFT code (48 atoms): 16 s on 4 vCPUs (AMD EPYC).", "r²SCAN+rVV10 rough relaxations of the search, up to eight in turn, in our DFT code, 19 runs (48 atoms): 45 to 3,614 s each on 4 vCPUs (AMD EPYC, Intel Xeon).", "relaxations with a learned potential, and not DFT (48 atoms): 13 s on one shared H100.", "relaxations with the learned potential PET-MAD, and not DFT (48 atoms): 64 s on 16 vCPUs (Intel Xeon).", "r²SCAN+rVV10 single point in our DFT code, 6 runs (108 atoms): 37 to 232 s each on 16 vCPUs (AMD EPYC, Intel Xeon).", "r²SCAN+rVV10 relaxation in our DFT code, 11 runs (108 atoms): 84 to 477 s each on 16 vCPUs (AMD EPYC, Intel Xeon).", "HSE06 single point in our DFT code (108 atoms): 18 s on one H200.", "HSE06 relaxation in our DFT code, 9 runs (108 atoms): 161 to 2,447 s each on 16 vCPUs (AMD EPYC, AMD EPYC 9755, AMD EPYC 9R45, Intel Xeon).", "HSE06 relaxation in our DFT code, 2 runs (108 atoms): 33 s each on one H100.", "HSE06 search for a lower electronic state in our DFT code, 4 runs (108 atoms): 45 to 63 s each on one H100.", "r²SCAN+rVV10 search for a lower electronic state in our DFT code, 5 runs (108 atoms): 273 to 1,747 s each on 16 vCPUs (AMD EPYC, Intel Xeon).", "screened hybrid single point in our DFT code (108 atoms): 23 s on one H200.", "screened hybrid single point with a search for a lower electronic state in our DFT code, 4 runs (108 atoms): 103 to 168 s each on one H100.", "rev-vdW-DF2 single point in our DFT code (108 atoms): 30 s on 16 vCPUs (AMD EPYC).", "rev-vdW-DF2 relaxation with a search for a lower electronic state in our DFT code, 4 runs (108 atoms): 163 to 504 s each on 16 vCPUs (AMD EPYC, Intel Xeon).", "r²SCAN+rVV10 spin–orbit single point in our DFT code (108 atoms): 14 s on one H200.", "r²SCAN+rVV10 spin–orbit single point with a search for a lower electronic state in our DFT code, 4 runs (108 atoms): 45 to 57 s each on one H100."]}